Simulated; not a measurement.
{"formula": "MgZn4Ga5", "space_group": "C2/m", "property": "relaxed structure and formation energy", "method": {"name": "r²SCAN", "program": "dft", "known_error": "On alloys and other crystals with few anions or none in our tests, it missed measured formation enthalpies by 0.05 eV per atom and volumes by 1.5% on average. Its competing phases and elements may have used any of our builds. Put on one zero, their energies agreed within 0.13 meV per atom in nine of ten, but about one magnetic run in fifty ended in another state."}, "notes": ["The hull is built from a list of measured and predicted phases of these elements, in the same method. Most of those were relaxed by a learned potential and then loosely by DFT, which in a few left the potential's cell as it was.", "The states at the Fermi level are averaged over about 0.1 eV.", "A label such as Zn1 counts that element's sites, in the structure's order.", "The formation energy is relative to hcp Mg, hcp Zn and α-Ga.", "Our list of phases has no other structure of this formula, so none was compared."], "caution": "Some of these results are doubtful; see the notes after them.", "structure": {"cell": {"a": 15.985, "b": 4.13, "c": 7.335, "beta": 132.58}, "sites": [["Mg", "2a", 0, 0, 0], ["Zn", "4i", 0.1806, 0, 0.951], ["Zn", "4i", 0.481, 0, 0.2694], ["Ga", "2c", 0, 0, 0.5], ["Ga", "4i", 0.3116, 0, 0.479], ["Ga", "4i", 0.3007, 0, 0.8156]], "relaxed_in": "r²SCAN", "before_relaxation": {"source": "a calculated one from the Alexandria database", "space_group": "C2/m", "cell": {"a": 13.984, "b": 4.08, "c": 7.391, "beta": 120.05}, "sites": [["Mg", "2a", 0, 0, 0], ["Zn", "4i", 0.1735, 0, 0.919], ["Zn", "4i", 0.48, 0, 0.2496], ["Ga", "2c", 0, 0, 0.5], ["Ga", "4i", 0.3123, 0, 0.4159], ["Ga", "4i", 0.3285, 0, 0.8122]]}}, "values": {"formation_energy_eV_per_atom": 0.049, "energy_above_hull_meV_per_atom": 102, "cohesive_energy_eV_per_atom": 2.13, "band_gap_eV": 0.0, "states_at_fermi_level_per_eV_per_atom": 0.24, "unenhanced_sommerfeld_coefficient_mJ_per_K2_per_mol_of_atoms": 0.57, "density_g_per_cm3": 5.91, "volume_Å3_per_atom": 17.83, "magnetic_order": "none", "dimensions_of_bonding": 3, "is_polar": false, "nearest_neighbours_Å": {"Zn–Ga": 2.47, "Mg–Zn": 3.01}, "neighbours": {"Mg": "6 Zn (4 at 3.01 and 2 at 3.14 Å) and 8 Ga (4 at 3.23 and 4 at 3.52 Å)", "Zn1": "5 Ga at 2.52 to 2.90 Å, 4 Zn (2 at 2.75 and 2 at 2.81 Å) and 1 Mg at 3.14 Å", "Zn2": "4 Ga (1 at 2.47, 1 at 2.53 and 2 at 2.55 Å), 3 Zn (2 at 2.81 and 1 at 3.01 Å) and 2 Mg at 3.01 Å", "Ga1": "6 Zn (2 at 2.52 and 4 at 2.55 Å)", "Ga2": "2 Zn at 2.47 and 2.90 Å, 5 Ga (1 at 2.59, 2 at 2.63 and 2 at 3.01 Å) and 2 Mg at 3.52 Å", "Ga3": "4 Zn (1 at 2.53, 2 at 2.57 and 1 at 2.69 Å), 3 Ga (1 at 2.59 and 2 at 2.63 Å) and 2 Mg at 3.23 Å"}, "lowest_mixture_of_other_formulas": [{"formula": "Mg2Zn11", "space_group": "Pm-3", "share_of_atoms": 0.473, "formation_energy_eV_per_atom": -0.084, "structure_is_from": "the Materials Project"}, {"formula": "Ga", "share_of_atoms": 0.432}, {"formula": "Mg2Ga5", "space_group": "I4/mmm", "share_of_atoms": 0.096, "formation_energy_eV_per_atom": -0.137, "structure_is_from": "the Materials Project"}], "energy_above_that_mixture_meV_per_atom": 102}, "notes_on_the_results": {"notes": ["DFT reaches this structure both by itself and after a learned potential has taken the relaxation's first steps. No distortion of lower symmetry was looked for, except any that an order of spins or orbitals brings, so the crystal may be unstable against one.", "In a separate calculation of its elastic constants at 0 K, a strain lowered the structure's energy, so it came out mechanically unstable. These values are for it undistorted.", "The crystal's relaxation moved far from the starting structure.", "No lower state came from starting with parallel spins."]}, "run_times": {"relaxation_and_ground_state": ["The learned potential PET-MAD, first guess at the structure, which DFT may not use (10 atoms): 15 s on 4 vCPUs (Intel Xeon).", "r²SCAN single point, 3 runs (10 atoms): from 11 s (200 k-points, light settings) to 17 s (60 k-points, spin-polarised) on 4 vCPUs (AMD EPYC), summing to 41 s.", "r²SCAN single point, 3 runs (10 atoms): from 8 s (200 k-points, spin-polarised, light settings) to 9 s (525 k-points) on 16 vCPUs (AMD EPYC), summing to 26 s.", "r²SCAN relaxation, 5 runs (10 atoms): from 11 s (108 k-points, 8 steps) to 22 s (525 k-points, 7 steps) on 16 vCPUs (AMD EPYC), summing to 76 s.", "r²SCAN single point with band energies (10 atoms, 240 k-points, bands at 386 k-points): 12 s on 16 vCPUs (AMD EPYC).", "Together these used 34 vCPU-minutes."]}}